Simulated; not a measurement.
{"formula": "Mo3Mn8Ir", "space_group": "P3m1", "property": "electric field gradients and quadrupole couplings", "method": {"name": "r²SCAN", "program": "dft", "known_error": "These runs use the DFT code's usual PAW data, as the ground state did."}, "notes": ["The gradients are for atoms at rest. Vzz is the tensor's principal value of largest size. A coupling is the size of eQVzz/h, for the isotope's tabulated quadrupole moment Q (Stone, IAEA, INDC(NDS)-0833, 2021). A site's number counts its element's sites in the structure's order.", "Spin–orbit coupling is left out, which can move the gradients at and beside Ir. In our tests it moved some heavy elements' by next to nothing, and Bi's in Bi₂Se₃ by over half.", "The remaining notes are on the crystal's structure and ground state.", "r²SCAN can give a metal moments that are too large, or that the real one lacks, and can choose the wrong order."], "caution": "Some of these results are doubtful; see the notes after them.", "values": {"sites": {"Mo1": {"Vzz_1e21_V_per_m2": -4.01, "asymmetry": 0.13, "isotope": "95Mo", "quadrupole_coupling_size_MHz": 2.13, "highest_NQR_line_MHz": 0.637}, "Mo2": {"Vzz_1e21_V_per_m2": 2.89, "asymmetry": 0.97, "isotope": "95Mo", "quadrupole_coupling_size_MHz": 1.54, "highest_NQR_line_MHz": 0.409}, "Mo3": {"Vzz_1e21_V_per_m2": -3.38, "asymmetry": 0.83, "isotope": "95Mo", "quadrupole_coupling_size_MHz": 1.8, "highest_NQR_line_MHz": 0.489}, "Mn1": {"Vzz_1e21_V_per_m2": -2.67, "asymmetry": 0.34, "isotope": "55Mn", "quadrupole_coupling_size_MHz": 21.3, "highest_NQR_line_MHz": 6.25}, "Mn2": {"Vzz_1e21_V_per_m2": -3.08, "asymmetry": 0.12, "isotope": "55Mn", "quadrupole_coupling_size_MHz": 24.5, "highest_NQR_line_MHz": 7.34}, "Mn3": {"Vzz_1e21_V_per_m2": 1.4, "asymmetry": 0.9, "isotope": "55Mn", "quadrupole_coupling_size_MHz": 11.2, "highest_NQR_line_MHz": 3.01}, "Mn4": {"Vzz_1e21_V_per_m2": -2.34, "asymmetry": 0.41, "isotope": "55Mn", "quadrupole_coupling_size_MHz": 18.7, "highest_NQR_line_MHz": 5.43}, "Ir": {"Vzz_1e21_V_per_m2": -3.24, "asymmetry": 0.97, "Vzz_axis": "at 41° to its shortest bond (to Mn)", "isotope": "191Ir", "quadrupole_coupling_size_MHz": 63.9, "highest_NQR_line_MHz": 36.6}}}, "structure": {"cell": {"a": 4.834, "c": 7.817}, "sites": [["Mo", "1a", 0, 0, 0], ["Mo", "1a", 0, 0, 0.3515], ["Mo", "1b", "1/3", "2/3", 0.4961], ["Mn", "1c", "2/3", "1/3", 0.4253], ["Mn", "1c", "2/3", "1/3", 0.9259], ["Mn", "3d", 0.4933, 0.5067, 0.1754], ["Mn", "3d", 0.8401, 0.1599, 0.6768], ["Ir", "1b", "1/3", "2/3", 0.8577]], "relaxed_in": "r²SCAN", "starting_structure": "a calculated one from the Alexandria database"}, "ground_state": {"method": "r²SCAN", "program": "dft", "energy_above_hull_meV_per_atom": 164, "magnetic_order": "antiferromagnetic"}, "notes_on_the_results": {"notes": ["By Löwdin's projections in the DFT code, Ir's d orbitals hold 7.99 electrons, and dxy + dx²−y² − (dxz + dyz)/2 − dz² is +0.01, with z along the axis of Vzz. These counts move charge from anions to cations, so they compare only between sites with like neighbours, and to about 0.03 electron. A positive imbalance makes Vzz more positive, but uneven p orbitals, which aren't counted, often outweigh it.", "The gradient at Ir is less sure than the known error says.", "At Mo1, Mo2, Mo3, Mn1, Mn2, Mn3 and Mn4, a coarser mesh of k-points may change the gradient by up to a quarter, or by 0.04 × 10²¹ V/m² where it is small.", "The gradients are those of the magnetic state, whose order, uneven filling of the orbitals or slight distortion can give a site a gradient or an asymmetry that the structure's symmetry forbids. Where it makes a site's atoms differ, the largest is given. Vzz runs from −1.30 to +1.40 at Mn3 and from −2.34 to +0.70 at Mn4. An NQR line leaves out the hyperfine field of that order, which would split it.", "Where the asymmetry is near 1, Vzz's sign and axis say little.", "The remaining notes are on the crystal's structure and ground state.", "A non-collinear magnetic order, of which none was calculated, is likely to be lower.", "In its magnetic order, a distortion strains the crystal by up to 0.3% and shifts atoms by up to 0.05 Å, which is averaged out in the structure that is given."]}, "run_times": {"this_property": ["r²SCAN single point with electric field gradients (24 atoms, 560 k-points, spin-polarised): 12 min on 16 vCPUs (Intel Xeon).", "r²SCAN single point with electric field gradients on a coarser k-mesh as a check (24 atoms, 294 k-points, spin-polarised): 2.7 min on 16 vCPUs (Intel Xeon).", "r²SCAN single point (24 atoms, 294 k-points, spin-polarised): 7.4 min on 16 vCPUs (AMD EPYC).", "Together these used 6.0 vCPU-hours."]}}